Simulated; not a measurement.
{"formula": "Y3ZnC3", "space_group": "Pmma", "property": "plasma frequency and Fermi velocity", "method": {"name": "r²SCAN+rVV10", "program": "The DFT code and BoltzTraP2 26.3.1", "known_error": "In our tests on 28 metals, its plasma frequencies missed the measured ones by 13% in the median and were mostly too high, most of all in the magnets Fe and FeSn, at 1.7 and 2.6 times the measured."}, "notes": ["BoltzTraP2 interpolated the bands from 2527 irreducible k-points. The sums over the Fermi surface are at 300 K, without spin–orbit coupling. The plasma frequency is Drude's, unscreened. All electrons are taken to have one mean free path λ, which isn't calculated. Correlations that make electrons heavier are left out."], "structure": {"cell": {"a": 7.017, "b": 3.558, "c": 9.926}, "sites": [["Y", "2e", 0.25, 0, 0.0451], ["Y", "4j", 0.0101, 0.5, 0.303], ["Zn", "2e", 0.25, 0, 0.4959], ["C", "2e", 0.25, 0, 0.2895], ["C", "4j", 0.0084, 0.5, 0.934]], "relaxed_in": "r²SCAN+rVV10", "starting_structure": "a calculated one, made by putting other elements into a structure from the Materials Project or the Crystallography Open Database and relaxing it with the learned potential PET-OMat"}, "values": {"plasma_frequency_eV": 2.65, "rms_fermi_velocity_1e5_m_per_s": 4.22, "resistivity_times_mean_free_path_1e-16_ohm_m2": 31.3, "lowest_plasma_frequency_eV": 1.61, "highest_plasma_frequency_eV": 3.5, "resistivity_times_mean_free_path_along_best_axis_1e-16_ohm_m2": 18.6, "resistivity_times_mean_free_path_along_worst_axis_1e-16_ohm_m2": 92.4}, "ground_state": {"method": "r²SCAN+rVV10", "program": "dft", "energy_above_hull_meV_per_atom": 28, "magnetic_order": "none"}, "notes_on_the_results": {"notes": ["The plasma frequency is 3.50 eV along b, 2.48 along a and 1.61 along c, with a root mean square of 2.65. On their own k-mesh, these sums have 0.27 states per eV and atom at the Fermi level.", "The resistivity times λ is 18.6 × 10⁻¹⁶ Ω m² along b, 32.0 along a and 92.4 along c, with a harmonic mean of 31.3."]}, "run_times": {"this_property": ["r²SCAN+rVV10 single point with band energies, 10 runs (14 atoms, 192 k-points): from 9 s (bands at 66 k-points) to 38 s (bands at 1,264 k-points) on 16 vCPUs (AMD EPYC), summing to 3.4 min.", "BoltzTraP2, band interpolation and Boltzmann transport, 5 runs (14 atoms, 6 bands): from 4 s (66 irreducible k-points) to 53 s (2,527 irreducible k-points) on 4 vCPUs (AMD EPYC), summing to 75 s.", "Together these used 59 vCPU-minutes."]}}